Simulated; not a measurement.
{"material": "amorphous H₄₈Si₃₀C₁₇N₅ at 2.214 g/cm³", "nominal_atomic_percent": {"C": 17.0, "H": 48.0, "N": 5.0, "Si": 30.0}, "how_its_cells_were_made": "Learned potentials (NEPs) cooled 6 melts of about 152 atoms (starting temperature 3200 to 3700 K) at 7.2 to 33 K/ps, at the stated density. Of several coolings of each, the amorphous one of lowest energy was annealed by the learned potential PET-MAD. The amorphous ones were 6 from the NEP fitted to PBEsol. VASP, in r²SCAN+rVV10 without spin, then relaxed each glass's atoms at 0 K. Springs hindered gas molecules from forming while it was hot. The density is an input. So fast a quench leaves far more dangling bonds than a real film has, and the composition may really crystallise or unmix.", "remarks": ["Some of these results are doubtful; see the notes after them."], "cell": "Number 4 of 6. One cell's values scatter about the glass's.", "atoms_in_the_cell": {"C": 26, "H": 74, "N": 8, "Si": 46}, "structure": {"method": "A learned potential's quench, last relaxed in r²SCAN+rVV10 by our DFT code.", "cubic_cell_side_angstrom": 11.033, "positions_angstrom": {"C": [[10.0, 8.85, 2.45], [8.29, 3.52, 7.53], [6.14, 1.19, 7.9], [10.72, 3.03, 9.53], [8.06, 5.66, 5.49], [8.73, 10.3, 7.24], [1.3, 10.37, 5.94], [5.77, 8.26, 3.38], [7.44, 10.76, 3.14], [8.2, 6.44, 2.45], [5.68, 7.26, 0.56], [3.84, 1.0, 5.87], [6.1, 10.12, 5.77], [3.58, 5.86, 7.5], [3.31, 6.01, 3.47], [5.83, 7.1, 6.12], [3.85, 2.96, 3.6], [3.41, 8.63, 5.11], [6.0, 5.21, 3.33], [6.34, 9.01, 8.75], [5.61, 3.79, 6.25], [4.43, 10.9, 3.24], [10.52, 1.75, 6.63], [5.8, 10.16, 0.66], [6.4, 5.74, 8.68], [8.39, 8.42, 4.87]], "H": [[8.7, 10.9, 10.02], [7.14, 1.66, 1.08], [0.56, 3.95, 5.14], [5.2, 1.27, 10.45], [3.2, 8.45, 10.69], [6.32, 0.06, 0.43], [4.46, 1.64, 1.28], [1.3, 3.68, 2.84], [6.38, 4.62, 0.11], [2.91, 10.84, 0.96], [5.74, 1.47, 4.58], [8.27, 4.3, 10.06], [2.54, 0.12, 10.08], [7.95, 8.78, 11.0], [10.05, 2.51, 3.87], [0.11, 7.49, 8.87], [1.42, 5.51, 9.62], [0.89, 9.44, 0.48], [3.56, 2.16, 8.13], [1.45, 5.23, 1.47], [2.33, 7.6, 9.02], [0.91, 1.1, 0.16], [6.19, 2.11, 2.73], [2.33, 10.67, 6.01], [4.76, 10.34, 0.39], [10.67, 0.24, 1.32], [10.66, 6.34, 1.62], [4.11, 9.56, 9.74], [2.4, 4.17, 10.16], [4.0, 8.59, 7.53], [9.39, 3.46, 5.12], [1.25, 7.45, 2.44], [8.94, 2.26, 0.23], [8.05, 7.54, 7.57], [5.27, 9.14, 8.69], [1.6, 3.86, 7.57], [9.37, 7.62, 0.12], [7.2, 2.54, 10.08], [0.64, 5.5, 3.69], [1.96, 1.29, 7.53], [3.34, 2.21, 10.98], [3.17, 5.7, 4.52], [10.29, 5.84, 10.34], [0.83, 6.08, 7.53], [10.67, 8.41, 3.2], [2.21, 9.62, 8.32], [2.1, 2.0, 9.26], [1.56, 7.85, 6.96], [0.98, 7.35, 0.09], [9.12, 1.76, 2.47], [0.02, 2.87, 1.2], [2.78, 1.19, 5.76], [9.13, 5.86, 8.47], [9.91, 9.0, 9.33], [3.02, 6.39, 1.04], [0.36, 3.84, 9.23], [7.49, 3.83, 1.41], [10.39, 5.0, 6.71], [2.17, 1.69, 1.89], [4.41, 5.3, 0.72], [8.72, 11.01, 0.84], [9.55, 4.59, 0.64], [2.94, 3.41, 6.06], [1.73, 5.27, 5.58], [0.76, 10.37, 9.2], [8.08, 6.35, 6.33], [7.9, 6.36, 10.65], [9.78, 7.49, 7.19], [0.81, 7.86, 4.69], [4.58, 7.57, 9.12], [10.26, 6.54, 4.23], [10.66, 9.08, 5.99], [8.54, 3.84, 3.51], [8.94, 1.32, 8.75]], "N": [[7.86, 1.51, 5.58], [1.23, 1.62, 4.34], [0.16, 0.11, 8.87], [9.97, 10.9, 4.49], [4.21, 4.36, 1.08], [4.83, 3.54, 9.31], [3.41, 8.56, 2.07], [1.37, 10.27, 2.95]], "Si": [[6.54, 8.45, 5.05], [6.8, 0.47, 4.7], [6.6, 7.36, 7.83], [11.0, 2.63, 4.99], [0.21, 9.97, 1.68], [4.27, 0.98, 7.63], [10.02, 3.26, 0.21], [4.79, 1.64, 2.71], [3.45, 6.63, 9.27], [9.34, 8.68, 6.44], [0.82, 1.59, 9.83], [8.81, 6.75, 4.21], [4.34, 4.57, 2.8], [3.79, 7.58, 0.68], [3.92, 7.8, 3.53], [2.1, 2.49, 3.14], [4.15, 2.83, 5.43], [6.51, 8.79, 10.7], [8.12, 0.87, 1.84], [9.51, 10.36, 8.91], [4.35, 10.4, 5.08], [0.47, 6.58, 9.97], [6.82, 10.43, 7.53], [9.64, 2.47, 8.13], [6.46, 5.94, 10.54], [1.64, 8.59, 5.67], [1.59, 6.04, 2.71], [9.14, 4.43, 6.19], [5.02, 4.68, 7.95], [3.26, 10.44, 8.99], [2.99, 10.19, 2.28], [6.95, 2.5, 6.75], [5.86, 9.91, 2.52], [8.93, 9.74, 3.67], [6.24, 5.38, 5.26], [4.09, 7.49, 6.54], [9.54, 7.29, 1.53], [3.67, 3.61, 10.65], [7.64, 4.63, 2.63], [5.9, 2.14, 9.5], [0.76, 0.55, 7.17], [6.39, 6.89, 2.36], [9.26, 0.59, 5.95], [0.7, 11.03, 4.32], [1.91, 5.22, 7.05], [8.05, 4.88, 8.73]]}}, "density": {"method": "It's an input.", "g_per_cm3": 2.21}, "pressure": {"method": "The static pressure at that density, in r²SCAN+rVV10 by our DFT code.", "known_error": "It was within 1.5 GPa of VASP's in 19 films. It depends on the quench, and isn't a prediction of a deposited film's stress.", "gpa": 6.4}, "thermal_conductivity": {"method": "Calculated by the harmonic theory of Allen and Feldman, in r²SCAN+rVV10 without spin, by our plane-wave PAW DFT code. That relaxed the cell's atoms again at its volume, to 0.003 eV/Å, and found its force constants by perturbation theory, at 500 eV and the k-point (¼, ¼, ¼). They were interpolated to 4×4×4 wavevectors, with the long-ranged forces of the Born charges. A mode's diffusivity sums its couplings to the others by the heat flux, and we gave that sum's delta function a Gaussian's standard deviation of 1.6 meV, which is four spacings of the lower half of the modes. The modes have Bose–Einstein statistics, and the structure is frozen at every temperature. Anharmonicity, the long free paths of sound waves, any electrons' heat and a film's interfaces are left out.", "known_error": "It failed its check, and can read far too low. For 17 films of silicon nitride, silicon and carbon at room temperature, it gave a median 0.7 of the measured value, and 0.4 to 1.0 for eight in ten. It told them apart no better than one constant does. Hydrogenated silicon came out at a third of the measured value, and a bulk diamond-like carbon at under a tenth. Three carbon films read 0.8 to 1.5 at room temperature, and 0.4 to 0.9 at 100 K.", "at_300_k_w_per_m_k": 0.838, "along_x_y_and_z_at_300_k_w_per_m_k": [0.791, 0.887, 0.837], "by_temperature_w_per_m_k": {"100 K": 0.358, "150 K": 0.527, "200 K": 0.656, "250 K": 0.758, "300 K": 0.838, "400 K": 0.953, "500 K": 1.03, "600 K": 1.07}}, "dielectric_response": {"method": "Perturbation theory in r²SCAN+rVV10 by our DFT code, on a shifted 2×2×2 mesh, with the ions' part from the harmonic modes at Γ. One soft mode can dominate that part in a cell.", "known_error": "These weren't checked against measurements, and defect levels in a quenched cell's gap can inflate them. In 16 cells the electronic constant was a median 7% above that of a method in VASP, and the static one 11%.", "electronic_dielectric_constant": 5.0, "static_dielectric_constant": 7.85, "mean_born_charges_e": {"C": -2.25, "H": -0.4, "N": -2.59, "Si": 2.36}}, "notes_on_the_results": {"remarks": ["The cells together hold free molecules, which a real film might lose: 1 H4Si."]}, "run_times": ["r²SCAN+rVV10 relaxation, perturbation theory with a field and Allen–Feldman sums in our DFT code (154 atoms): 1,657 s on 16 vCPUs (AMD EPYC)."]}